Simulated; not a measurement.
{"material": "amorphous Si₃₇Se₆₃", "family": "selector and phase-change alloys", "design": {"base": "Se", "second": "Si", "second_percent": 37, "third": null, "third_percent": 0, "fourth": null, "fourth_percent": 0}, "nominal_atomic_percent": {"Se": 63.0, "Si": 37.0}, "method": "A learned potential (a NEP) cooled 6 melts of about 100 atoms (starting temperature 1200 K) at 0.7 K/ps, under 0.3 GPa, and another, PET-MAD, annealed them. r²SCAN+rVV10 then relaxed each glass's atoms and volume at 0 K. The melts were cooled under a load, which was chosen to bring six trial glasses near their measured densities. So fast a quench leaves more disorder than a real glass has, and the composition may really crystallise or unmix. VASP then calculated the cells in r²SCAN+rVV10 at one k-point, without spin. A cell counts as relaxed if no force is over 0.15 eV/Å. A learned potential proposes how the ions follow a strain or a field, and directions in which it slides are pinned. That can leave one cell's modulus a fifth too high. The moduli are Voigt's averages, an upper bound. Neighbours are counted within 0.4 Å of the sum of their covalent radii but not across four-membered rings, and their means are over the atoms. The mean bond length averages each kind of bond's median. The formation energy is from the elements' crystals and molecules, whose runs had their own cutoff and k-meshes, with no correction. The electrons' responses are plain r²SCAN's. The spectrum is of independent electrons on a finer mesh, with the empty bands raised by HSE06's shift. Tauc's line is fitted where α is 100,000 to 400,000 per cm. The index is at 1550 nm, from that spectrum alone. The index leaves out the defects' absorption, below the Tauc gap or under 0.25 eV in r²SCAN. A nearly gapless cell's index can be a fifth from the others'.", "check_against_measurements": {"summary": "Against measurements on chalcogenide films and glasses, this method's mean error, and its root-mean-square error in a change, were: density 3% low and 4% (32 cases, and 1 with no value); Young's modulus 14% low and 20% (32 cases); index 7% high and 11% (18 cases); dielectric constant κ 4% high and 24% (8 cases, and 2 with no value); Tauc gap 22% low and 29% (27 cases). Over amorphous materials of all sorts, they were 1% high and 2% for 50 bond lengths, and 1% high and 13% for 53 coordination numbers. Between like materials the Tauc gap did no better than predicting no change. There were too few cases to judge dielectric constant κ. No formation energy or thermal conductivity was compared.", "properties": {"density": {"bar": "met", "least_change_taken_as_resolved": "10%"}, "Young's modulus": {"bar": "missed, with an error in a change of 20%, against a bar of 13% and 44% for predicting no change", "least_change_taken_as_resolved": "22%"}, "refractive index": {"bar": "missed, with an error in a change of 11%, against a bar of 3.5% and 22% for predicting no change", "least_change_taken_as_resolved": "13%"}, "mean bond length": {"bar": "missed, with an error in a change of 2.7% among films, against a bar of 2% and 22% for predicting no change", "least_change_taken_as_resolved": "4%"}, "mean coordination number": {"bar": "missed, with an error in a change of 13% (15% among films), against a bar of 10% and 69% for predicting no change", "least_change_taken_as_resolved": "17%"}}, "failed": {"Tauc gap, between like materials": "an error in a change of 29%, against a bar of 9% and 24% for predicting no change"}}, "remarks": ["Tauc's line is fitted to the cells' mean r²SCAN spectrum of independent electrons, raised by that much, where α is 100,000 to 400,000 cm⁻¹."], "density_g_per_cm3": {"mean": 3.293, "standard_error": 0.036, "cells": 6}, "youngs_modulus_gpa": {"mean": 17.284, "standard_error": 1.338, "cells": 6}, "refractive_index": {"mean": 2.21, "standard_error": 0.031, "cells": 4}, "static_dielectric_constant": {"mean": 6.5, "standard_error": 0.291, "cells": 4}, "tauc_gap_ev": {"mean": 2.407, "standard_error": 0.034, "cells": 4}, "mean_coordination": {"mean": 2.74, "standard_error": 0.005, "cells": 6}, "mean_bond_length_angstrom": {"mean": 2.297, "standard_error": 0.001, "cells": 6}, "formation_energy_ev_per_atom": {"mean": -0.357, "standard_error": 0.006, "cells": 6}, "reuss_lower_bound_on_youngs_modulus_gpa": 15.094, "neighbours": {"Se": {"Se": {"number": 0.026, "median_distance_angstrom": 2.38}, "Si": {"number": 1.989, "median_distance_angstrom": 2.291}}, "Si": {"Se": {"number": 3.387, "median_distance_angstrom": 2.291}, "Si": {"number": 0.586, "median_distance_angstrom": 2.359}}}, "spectrum": {"note": "Near and below the gap it includes the defect states that so fast a quench leaves.", "photon_energy_ev": [1.4, 1.9, 2.4, 2.9, 3.4, 3.9, 4.4, 4.9, 5.4], "epsilon_2": [0.007, 0.198, 0.391, 0.812, 1.776, 3.122, 4.345, 5.354, 6.193]}, "notes_on_the_results": {"remarks": ["HSE06's highest filled and lowest empty levels at Γ, which may be a defect's, lie 1.74, 1.61, 1.00, 1.50 eV apart in the cells. It puts the six levels on each side of the gap 0.57 eV further apart, on average, than r²SCAN does.", "The cells' own indices are 2.170, 2.171, 2.198, 2.298, and those cells' mean density is 3.300 g/cm³."]}, "run_times": ["melt and quench on a learned NEP in LAMMPS, and an anneal on PET-MAD-S 1.6, 6 runs (100 atoms): 943 to 1,145 s each on 4 vCPUs (AMD EPYC).", "r²SCAN+rVV10 relaxation in VASP, 6 runs (100 atoms): 850 to 2,747 s each on 16 vCPUs (AMD EPYC, Intel Xeon).", "r²SCAN response to a field in VASP, 4 runs (100 atoms): 1,363 to 1,829 s each on 16 vCPUs (AMD EPYC, Intel Xeon).", "r²SCAN+rVV10 force constants in VASP, 4 runs (100 atoms): 411 to 628 s each on 16 vCPUs (AMD EPYC).", "r²SCAN+rVV10 elastic constants in VASP, 6 runs (100 atoms): 786 to 1,444 s each on 16 vCPUs (AMD EPYC, Intel Xeon).", "HSE06 levels in VASP, 4 runs (100 atoms): 146 to 192 s each on 16 vCPUs (AMD EPYC, Intel Xeon).", "r²SCAN optical spectrum in VASP, 4 runs (100 atoms): 382 to 732 s each on 16 vCPUs (AMD EPYC, Intel Xeon)."]}